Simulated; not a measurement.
{"formula": "CaLaCu2Ga2", "space_group": "P-3m1", "property": "plasma frequency and Fermi velocity", "method": {"name": "r²SCAN", "program": "The DFT code and BoltzTraP2 26.3.1", "known_error": "In our tests on 28 metals, its plasma frequencies missed the measured ones by 13% in the median and were mostly too high, most of all in the magnets Fe and FeSn, at 1.7 and 2.6 times the measured."}, "notes": ["BoltzTraP2 interpolated the bands from 192 irreducible k-points. The sums over the Fermi surface are at 300 K, without spin–orbit coupling. The plasma frequency is Drude's, unscreened. All electrons are taken to have one mean free path λ, which isn't calculated. Correlations that make electrons heavier are left out."], "structure": {"cell": {"a": 4.293, "c": 8.115}, "sites": [["Ca", "1a", 0, 0, 0], ["La", "1b", 0, 0, 0.5], ["Cu", "2d", "1/3", "2/3", 0.2388], ["Ga", "2d", "1/3", "2/3", 0.7551]], "relaxed_in": "r²SCAN", "starting_structure": "a calculated one from the Alexandria database"}, "values": {"plasma_frequency_eV": 4.6, "rms_fermi_velocity_1e5_m_per_s": 4.66, "resistivity_times_mean_free_path_1e-16_ohm_m2": 12.0, "lowest_plasma_frequency_eV": 3.51, "highest_plasma_frequency_eV": 5.06, "resistivity_times_mean_free_path_along_best_axis_1e-16_ohm_m2": 10.3, "resistivity_times_mean_free_path_along_worst_axis_1e-16_ohm_m2": 17.8}, "ground_state": {"method": "r²SCAN", "program": "dft", "energy_above_hull_meV_per_atom": 55, "magnetic_order": "none"}, "notes_on_the_results": {"notes": ["The plasma frequency is 5.06 eV in the ab plane and 3.51 along c, with a root mean square of 4.60. On their own k-mesh, these sums have 0.81 states per eV and atom at the Fermi level.", "The resistivity times λ is 10.3 × 10⁻¹⁶ Ω m² in the ab plane and 17.8 along c, with a harmonic mean of 12.0."]}, "run_times": {"this_property": ["r²SCAN single point with band energies, 2 runs (6 atoms, 405 k-points): 14 s (bands at 84 k-points) and 14 s (bands at 192 k-points) on 4 vCPUs (AMD EPYC).", "r²SCAN single point with band energies (6 atoms, 405 k-points, bands at 320 k-points): 11 s on 16 vCPUs (AMD EPYC).", "BoltzTraP2, band interpolation and Boltzmann transport, 2 runs (6 atoms, 5 bands): 6 s (84 irreducible k-points) and 6 s (192 irreducible k-points) on 4 vCPUs (AMD EPYC).", "Together these used 5.6 vCPU-minutes."]}}